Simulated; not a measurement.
{"formula": "TlSrI3", "space_group": "Cmcm", "property": "Bader charges", "method": {"name": "r²SCAN+rVV10, with Bader's analysis of the density", "program": "our DFT code", "known_error": "In our tests on over 100 crystals, our DFT code's and VASP's mean charges of an element differed by 0.01 e in the median, and by about 0.3 e at most, in perchlorates, where our DFT code's match a calculation with all the electrons."}, "notes": ["A Bader charge is not an oxidation state: in a salt it's usually smaller, and in an alloy it also counts how the atoms share the space.", "Our own script averages the atoms' charges, and gives any maximum of the density on a bond between two like atoms of a non-metal or metalloid to those atoms.", "The values leave out spin–orbit coupling.", "The remaining notes are on the crystal's structure and ground state.", "Without spin–orbit coupling, the gap in r²SCAN+rVV10 of a halide of Tl or Pb is typically about 10% too narrow.", "With spin–orbit coupling a gap in r²SCAN+rVV10 is usually too narrow, so it needn't be nearer the real one than the gap without."], "caution": "The crystal's structure or ground state is in some doubt; see the notes after the results.", "structure": {"cell": {"a": 4.698, "b": 15.104, "c": 11.87}, "sites": [["Tl", "4c", 0, 0.2494, 0.25], ["Sr", "4a", 0, 0, 0], ["I", "4c", 0, 0.9158, 0.25], ["I", "8f", 0, 0.3569, 0.5603]], "relaxed_in": "r²SCAN+rVV10", "starting_structure": "a calculated one, made by putting other elements into a structure from the Materials Project or the Crystallography Open Database and relaxing it with the learned potential PET-OMat"}, "values": {"mean_charges_e": {"Tl": 0.64, "Sr": 1.54, "I": -0.73}, "mean_basin_volumes_Å3": {"Tl": 33.3, "Sr": 20.3, "I": 52.3}}, "ground_state": {"method": "r²SCAN+rVV10", "program": "our DFT code", "energy_above_hull_meV_per_atom": 11, "magnetic_order": "none"}, "notes_on_the_results": {"notes": ["The remaining notes are on the crystal's structure and ground state.", "Learned potentials relaxed some other structures of this formula and put them higher, and DFT didn't calculate them, so one may still be lower."]}, "run_times": {"this_property": ["Our DFT code, r²SCAN+rVV10 single point with Bader charges (10 atoms, 96 k-points): 62 s on 4 vCPUs (Intel Xeon)."]}}